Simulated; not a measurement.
{"formula": "HoRh3B", "space_group": "Pm-3m", "property": "Bader charges", "method": {"name": "r²SCAN, with Bader's analysis of the density", "program": "our DFT code", "known_error": "In our tests on ten compounds of lanthanides with 4f in the core, our DFT code's charge on the lanthanide was 0.03 to 0.08 e higher than VASP's, and no other element's differed by more."}, "notes": ["A Bader charge is not an oxidation state: in a salt it's usually smaller, and in an alloy it also counts how the atoms share the space.", "Our own script averages the atoms' charges, and gives any maximum of the density on a bond between two like atoms of a non-metal or metalloid to those atoms.", "Electrons between the atoms, as in an electride, count as an atom's unless the density has a maximum there.", "The remaining notes are on the crystal's structure and ground state.", "Ho is calculated as trivalent, with its 4f electrons held in the core, so their moment and levels are left out. Its PAW file is pslibrary's, regenerated with an added f projector that was set by agreement with VASP."], "caution": "The crystal's structure or ground state is in some doubt; see the notes after the results.", "structure": {"cell": {"a": 4.159}, "sites": [["Ho", "1a", 0, 0, 0], ["Rh", "3c", 0, 0.5, 0.5], ["B", "1b", 0.5, 0.5, 0.5]], "relaxed_in": "r²SCAN", "starting_structure": "a measured one from the Crystallography Open Database"}, "values": {"mean_charges_e": {"Ho": 1.66, "Rh": -0.54, "B": -0.05}, "mean_basin_volumes_Å3": {"Ho": 14.0, "Rh": 17.2, "B": 6.4}}, "ground_state": {"method": "r²SCAN", "program": "our DFT code", "energy_above_hull_meV_per_atom": 0, "magnetic_order_without_4f_moments": "ferromagnetic", "kind_of_order_is_decided_in_this_method": false}, "notes_on_the_results": {"notes": ["The remaining notes are on the crystal's structure and ground state.", "The magnetic order is undecided, since the lowest states are too close to rank with confidence. DFT often gives a metal weak moments, outside its 4f shells, that the real one lacks, so this one's may not be real."]}, "run_times": {"this_property": ["Our DFT code, r²SCAN single point with Bader charges (5 atoms, 1,372 k-points, spin-polarised): 30 s on 4 vCPUs (AMD EPYC)."]}}